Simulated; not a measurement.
{"formula": "MgGa2GeN4", "space_group": "I-42m", "property": "point defect", "of": {"defect": "interstitial H"}, "method": {"name": "r²SCAN supercell at one k-point, searched from several starting structures in PBEsol, corrected for its size, and set against HSE06's band edges", "program": "VASP 6.6.1, with our DFT code for the band edges and the permittivity, and pydefect 0.10.1 for the correction", "known_error": "Hydrogen's levels were 0.07 eV from measured ones on average in eight semiconductors, though in wide gaps it came out deep where a shallow state is also seen; formation energies were 0.5 eV off for Schottky and Frenkel pairs, nearly all in halides, and a like calculation of neutral oxygen vacancies was 0.8 eV off."}, "notes": ["Charges from +1 to −1 were calculated, in a supercell of 80 atoms whose images lie 9.9 Å apart. There, at one mean-value k-point, away from Γ, VASP relaxed ten defect structures with PBEsol, and then, with r²SCAN, the best at each charge that the defect held. A relaxation stops, often at its first step in the second functional, once it is predicted to gain under 4 meV more in the first or 8 meV in the second, and that gain is counted. One that runs out of steps may have up to 50 meV left. The size correction (after Kumagai and Oba) uses a static permittivity of 9.1 to 9.7 by axis.", "Only its likeliest places were calculated, so a lower one may have been missed. Only the nearest neighbours are listed, so longer bonds may be left out. HSE06 often makes so wide a gap too narrow, by a few tenths of an eV or, in the widest, by over 2 eV, so levels may lie further from one edge or both than is given, and one just inside the true gap may be missed. The edges' error also passes into the formation energies of charged states, and of those with a shallow or localised carrier.", "The remaining notes are on the crystal's structure and ground state.", "The gap in r²SCAN is typically 20 to 30% too narrow, by our tests."], "values": {"host_band_gap_eV": 3.43, "stable_charges": [1, -1], "transition_levels": [{"charges": "+1/-1", "above_valence_band_eV": 2.96, "below_conduction_band_eV": 0.47}], "formation_energy_with_fermi_level_at_valence_band_top_eV": {"+1": -0.4, "-1": 5.52}, "formation_energy_with_fermi_level_in_mid_gap_eV": 1.31, "growth_for_these_energies": {"favours_the_defect": "most", "chemical_potentials_from_elements_at_0_K_eV": {"H": -0.71}, "in_equilibrium_with": ["H₂ gas at 1000 K and 1 bar"]}}, "structure": {"cell": {"a": 4.574, "c": 8.815}, "sites": [["Mg", "2a", 0, 0, 0], ["Ga", "4d", 0, 0.5, 0.25], ["Ge", "2b", 0, 0, 0.5], ["N", "8i", 0.2319, 0.2319, 0.3742]], "relaxed_in": "r²SCAN", "starting_structure": "a calculated one from the Alexandria database"}, "ground_state": {"method": "r²SCAN", "program": "our DFT code", "energy_above_hull_meV_per_atom": 24, "magnetic_order": "none"}, "notes_on_the_results": {"notes": ["Aligned by the mean electrostatic potential, HSE06's valence-band top lies 0.57 eV below r²SCAN's, and its conduction-band bottom 0.24 eV above r²SCAN's, whose gap is 2.62 eV with the supercell's settings. Unless it is said below, a deep level stays put while those edges move, so its depth changes by that edge's shift.", "The level (+1/−1) takes more than one electron at once (negative U), and there the charge 0 lies 0.44 eV higher by a hydrogen-like estimate.", "At a charge of +1, it has 1 N at 1.03 Å. At a charge of −1, it has 1 Mg at 1.85 Å, 1 Ge at 1.85 Å and 2 Ga at 1.87 Å.", "H₂ is taken as no richer than at 1000 K and 1 bar, and all else is at 0 K. With the Fermi level less than 0.40 eV above the valence-band top its energy is below zero, so it would form until it had pushed the Fermi level back."]}, "run_times": {"this_property": ["Our DFT code, r²SCAN single point (8 atoms, 5×5×5 k-mesh): 6 s on 4 vCPUs (AMD EPYC).", "Our DFT code, HSE06 single point with band energies (8 atoms, 5×5×5 k-mesh, bands at 1 k-point): 22 s on 16 vCPUs (AMD EPYC).", "Our DFT code, r²SCAN single point with band energies (8 atoms, 245 k-points, bands at 4 k-points): 7 s on 4 vCPUs (AMD EPYC).", "Our DFT code, r²SCAN DFPT Γ-point phonons, permittivity and Born charges with their ground state (8 atoms, 147 k-points, further k-points of its own for the field's response): 18 s on 16 vCPUs (AMD EPYC).", "pydefect, finite-size charge corrections, 10 runs: 2 to 3 s each on 4 vCPUs (AMD EPYC), summing to 24 s.", "Its runs, timed or not, include those on the perfect crystal, and any on an element, but not those behind its hull of competing phases."]}}